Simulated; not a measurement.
{"formula": "Ni2GeSe4", "space_group": "Pnma", "property": "relaxed structure and formation energy", "method": {"name": "r²SCAN", "program": "dft", "known_error": "On compounds other than oxides and halides in our tests, it missed measured formation enthalpies by 0.06 eV per atom and volumes by 1.6% on average. Its competing phases and elements may have used any of our builds. Put on one zero, their energies agreed within 0.13 meV per atom in nine of ten, but about one magnetic run in fifty ended in another state."}, "notes": ["A learned potential took the relaxation's first steps, and DFT finished it. No distortion of lower symmetry was looked for, except any that an order of spins or orbitals brings, so the crystal may be unstable against one.", "The hull is built from a list of measured and predicted phases of these elements, in the same method. Most of those were relaxed by a learned potential and then loosely by DFT, which in a few left the potential's cell as it was.", "In our tests the cohesive energies of 22 transition metals missed by 0.4 eV per atom on average, and a compound carries its elements' errors in proportion.", "A label such as Ni1 counts that element's sites, in the structure's order.", "The formation energy is relative to ferromagnetic fcc Ni, diamond Ge and trigonal Se.", "Our list of phases has no other structure of this formula, so none was compared.", "r²SCAN's large moments can open a gap in a chalcogenide or pnictide of Fe, Co or Ni that is really a metal, as FeSe is, though a real gap may also be over twice as wide.", "r²SCAN can choose the wrong magnetic order, or give one to a crystal that really has none."], "caution": "Some of these results are doubtful; see the notes after them.", "structure": {"cell": {"a": 12.704, "b": 7.383, "c": 6.069}, "sites": [["Ni", "4a", 0, 0, 0], ["Ni", "4c", 0.2346, 0.25, 0.4961], ["Ge", "4c", 0.4131, 0.25, 0.0753], ["Se", "4c", 0.0793, 0.25, 0.2463], ["Se", "4c", 0.4098, 0.25, 0.6864], ["Se", "8d", 0.1687, 0.5019, 0.7568]], "relaxed_in": "r²SCAN", "before_relaxation": {"source": "a guess, made by putting other elements into another crystal's structure, and relaxing or resizing it with learned potentials", "space_group": "Pnma", "cell": {"a": 12.727, "b": 7.4, "c": 6.085}, "sites": [["Ni", "4a", 0, 0, 0], ["Ni", "4c", 0.2359, 0.25, 0.4998], ["Ge", "4c", 0.4132, 0.25, 0.0776], ["Se", "4c", 0.0795, 0.25, 0.2462], ["Se", "4c", 0.4104, 0.25, 0.6888], ["Se", "8d", 0.1677, 0.5019, 0.7599]]}}, "values": {"formation_energy_eV_per_atom": -0.332, "energy_above_hull_meV_per_atom": 15, "cohesive_energy_eV_per_atom": 3.66, "band_gap_eV": 0.84, "gap_is_direct": false, "least_direct_gap_eV": 0.89, "density_g_per_cm3": 5.9, "volume_Å3_per_atom": 20.33, "magnetic_order": "antiferromagnetic", "kind_of_order_is_decided_in_this_method": true, "net_moment_μB_per_formula_unit": 0.0, "dimensions_of_bonding": 3, "is_polar": false, "nearest_neighbours_Å": {"Ge–Se": 2.36, "Ni–Se": 2.45}, "neighbours": {"Ni1": "6 Se (2 at 2.45, 2 at 2.58 and 2 at 2.60 Å) [NiSe₆ octahedron, angles 83 to 97°]", "Ni2": "6 Se at 2.49 to 2.64 Å [NiSe₆ octahedron, angles 81 to 97°]", "Ge": "4 Se (1 at 2.36, 1 at 2.37 and 2 at 2.38 Å) [GeSe₄ tetrahedron, angles 100 to 118°]", "Se1": "1 Ge at 2.37 Å and 3 Ni (1 at 2.49 and 2 at 2.58 Å)", "Se2": "1 Ge at 2.36 Å and 3 Ni (2 at 2.45 and 1 at 2.51 Å)", "Se3": "1 Ge at 2.38 Å and 3 Ni (1 at 2.58, 1 at 2.60 and 1 at 2.64 Å)"}, "shortest_distances_of_other_pairs_Å": {"Ni–Ge": 3.36, "Ni–Ni": 3.69}, "lowest_mixture_of_other_formulas": [{"formula": "Ni3Se4", "space_group": "Fd-3m", "share_of_atoms": 0.571, "formation_energy_eV_per_atom": -0.368, "structure_is_from": "the Materials Project"}, {"formula": "GeSe2", "space_group": "P2_1/c", "share_of_atoms": 0.306, "formation_energy_eV_per_atom": -0.317, "structure_is_from": "the Materials Project"}, {"formula": "NiGeSe", "space_group": "P2_1/c", "share_of_atoms": 0.122, "formation_energy_eV_per_atom": -0.325, "structure_is_from": "OQMD"}], "energy_above_that_mixture_meV_per_atom": 15}, "notes_on_the_results": {"notes": ["Through its 6 Se, Ni1 shares edges with 4 Ni and 2 Ge, and corners with 4 Ni (Ni–Se–Ni 128 to 131°) and 2 Ge. Through its 6 Se, Ni2 shares edges with 2 Ni and 1 Ge, and corners with 8 Ni (Ni–Se–Ni 128 to 133°) and 4 Ge. Through its 4 Se, Ge shares edges with 3 Ni, and corners with 6 Ni.", "The relaxed crystal is itself among the listed phases, one built by analogy with a form of Mn₂GeSe₄.", "A non-collinear magnetic order, of which none was calculated, is likely to be lower.", "In its magnetic order, a distortion shifts atoms by up to 0.07 Å, which is averaged out in the structure that is given. Before that averaging, Ni2 has 6 Se at 2.49 to 2.66 Å.", "The band gap is indirect, from a point near k = (0, 0, 0.29) to a point near k = (0.4, 0.45, 0.3). The least direct gap lies at a point near k = (0, 0, 0.25). Here k is in the reciprocal axes of the conventional cell."]}, "run_times": {"relaxation_and_ground_state": ["The learned potential PET-OMat, first guess at the structure, which DFT may not use (28 atoms): 9 s on 4 vCPUs (Intel Xeon).", "r²SCAN single point (28 atoms, 16 k-points, spin-polarised): 1.7 min on 4 vCPUs (Intel Xeon).", "r²SCAN single point, 47 runs: from 22 s (28 atoms, 80 k-points, light settings) to 3.3 min (56 atoms, 48 k-points, spin-polarised, light settings) on 16 vCPUs, summing to 54 min.", "r²SCAN relaxation, 4 runs (28 atoms, spin-polarised): from 48 s (36 k-points, 6 steps) to 3.5 min (36 k-points, 5 steps) on 16 vCPUs, summing to 7.9 min.", "r²SCAN single point with band energies, 3 runs (28 atoms, 90 k-points, spin-polarised): from 2.0 min (bands at 15 k-points) to 3.9 min (bands at 103 k-points) on 16 vCPUs (Intel Xeon), summing to 9.1 min.", "Together these used 19 vCPU-hours."]}}